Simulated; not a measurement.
{"formula": "Li4MnTiW2O12", "space_group": "P1", "property": "band gap", "method": {"name": "HSE06, without phonons or spin–orbit coupling, but for the values that name the coupling", "program": "dft", "known_error": "In our tests on 44 magnetic insulators of 3d metals, HSE06 missed the measured gap, mostly an edge of absorption, by 0.7 eV on average, and was usually too wide."}, "notes": ["Excitations within a partly filled d shell can absorb light far below this gap.", "That is with the moments along c, and is only an estimate, since a magnet's band edges may be other states in the two methods.", "The remaining notes are on the crystal's structure and ground state.", "r²SCAN+U can choose the wrong magnetic order, or give one to a crystal that really has none."], "values": {"band_gap_eV": 2.97, "gap_type": null, "least_direct_gap_eV": null, "band_gap_with_spin_orbit_eV": 2.95, "sizes_of_the_largest_moments_within_atomic_spheres_μB": {"Mn": 2.57}}, "structure": {"cell": {"a": 5.016, "b": 5.314, "c": 7.309, "alpha": 85.46, "beta": 90, "gamma": 90}, "sites": [["Li", "1a", 0, 0, 0], ["Li", "1a", 0.0005, 0.0095, 0.5147], ["Li", "1a", 0.5011, 0.5083, 0.0056], ["Li", "1a", 0.5011, 0.4896, 0.5072], ["Mn", "1a", 0.5029, 0.0739, 0.7921], ["Ti", "1a", 0.9982, 0.5582, 0.286], ["W", "1a", 0.5006, 0.0643, 0.2926], ["W", "1a", 1.001, 0.575, 0.7886], ["O", "1a", 0.1204, 0.5977, 0.0467], ["O", "1a", 0.194, 0.8996, 0.7447], ["O", "1a", 0.1949, 0.2773, 0.3663], ["O", "1a", 0.3117, 0.7822, 0.3682], ["O", "1a", 0.3113, 0.3974, 0.745], ["O", "1a", 0.3825, 0.0929, 0.0508], ["O", "1a", 0.6211, 0.1016, 0.5519], ["O", "1a", 0.6759, 0.4048, 0.2465], ["O", "1a", 0.7006, 0.7893, 0.865], ["O", "1a", 0.8033, 0.2873, 0.8631], ["O", "1a", 0.8176, 0.9127, 0.2452], ["O", "1a", 0.8778, 0.6041, 0.5525]], "relaxed_in": "r²SCAN+U (U = 1.7 eV on Mn, 1.4 eV on Ti and 3 eV on W)", "starting_structure": "a calculated one from the Materials Project"}, "ground_state": {"method": "r²SCAN+U", "program": "dft", "energy_above_hull_meV_per_atom": 36, "band_gap_eV": 2.02, "band_gap_with_spin_orbit_eV": 2.0, "magnetic_order": "antiferromagnetic"}, "notes_on_the_results": {"notes": ["Whether the gap is direct is left open, since the calculated cell, of 40 atoms, is nearly 4 copies of a smaller one, whose bands it folds together.", "The gap with spin–orbit coupling is HSE06's, less the 0.02 eV that the coupling takes from the gap in r²SCAN+U on this structure."]}, "run_times": {"this_property": ["HSE06 single point with band energies (40 atoms, 16 k-points, bands at 2 k-points, spin-polarised): 3.2 min on 16 vCPUs (Intel Xeon)."]}}